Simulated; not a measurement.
{"material": "amorphous Al₀.₉Mg₀.₁O₁.₂₄N₀.₁₄ on GaN", "family": "amorphous insulators on GaN and silicon carbide", "design": {"channel": "GaN", "host": "Al", "guest": "Mg", "share": 0.1, "nitrogen": 0.1}, "what": "band alignment of amorphous Al₀.₉Mg₀.₁O₁.₂₄N₀.₁₄ on GaN(0001)", "method": "The line-up is the mean of 10 stacks in r²SCAN, and the insulator's edges are the median of 6 vibrating cells in dielectric-dependent PBE0. All were quenched with the learned potential PET-MAD. The channel's edges are HSE06's, with spin–orbit coupling. The code is our DFT code, but for the channel's lattice and spin–orbit shift and the permittivity, which are VASP's. The interfaces are abrupt, with no interlayer. A stack has a gap if r²SCAN gives it over 0.3 eV at its one k-point. The others are averaged in, and the barriers are unsound if they are the majority. The optical permittivity is from r²SCAN in VASP.", "check_against_measurements": {"summary": "Barriers for holes were compared with 18 photoemission values from three groups, mostly of simple oxides on GaN. A change of insulator within one group's values was 0.63 eV off, against 1.03 eV for predicting no change, but among the metal oxides alone it was hardly better than predicting no change. Barriers for electrons failed the same check (1.6 eV off, no better than no change), and oxynitrides, the interface's own dipole and the other properties are unchecked.", "properties": {"barrier for holes": {"bar": "missed, with an error in a change of 0.63 eV, where 0.5 was allowed and predicting no change gives 1.03", "least_change_taken_as_resolved": "0.65 eV"}}, "failed": {"barrier for electrons": "an error in a change of 1.63 eV, against a bar of 0.50 and 1.60 for predicting no change"}}, "known_limit": "Against 12 measured cases on GaN and SiC, ten of this method's conduction edges were within about 0.8 eV, as often high as low. MgO's was about 3 eV too low, and that of an oxide of Al and Ti 1.5 eV too high. So a change in the barrier for electrons between insulators was no better than predicting none.", "caveats": ["By our own rule, a cell is partly crystallised if its cations' strongest Bragg peak is over half a perfect crystal's. Glassy ones have 0.15 to 0.4 of it, and some lie between.", "The hybrid's gaps of these glasses can miss those of real films by about 2 eV either way. Silica's is 9.9 eV against a measured 8.9 (Afanas'ev and Stesmans, 2000), and MgO's barriers on GaN are 2.3 eV for holes and 0.1 for electrons, against a measured 1.2 and 2.8 (Supardan and colleagues, 2019)."], "against_photoemission": "This very pair wasn't compared. In the check's Al₂O₃ on GaN, the insulator's conduction edge over the channel's valence edge is 0.13 eV above the median of 3 series of measurements (whose values span 0.8 eV), and the barrier for holes is within 0.1 eV of the median of 2 series of measurements (whose values span 0.8 eV). Nitrogen moves the valence edge, and this design may miss by another amount.", "percent_of_stacks_with_a_gap": 100.0, "channel_gap_ev": 3.154, "values": {"electron_barrier_ev": 2.147, "hole_barrier_ev": 1.16, "insulator_gap_ev": 6.461}, "standard_errors_of_sampling": {"electron_barrier_ev": 0.196, "hole_barrier_ev": 0.216, "insulator_gap_ev": 0.125}, "partly_crystallised_but_counted_with_the_rest": {"stacks": "0 of 10", "cells_of_the_glass": "0 of 6"}, "definitions": "The barrier for holes is the channel's valence edge less the insulator's, and that for electrons is the insulator's conduction edge less the channel's. By our own rule, the glass's valence edge passes over one filled level for every 20 anions, which in oxides usually puts it 0.2 to 0.7 eV under the highest, and with nitrogen can put it further. Its conduction edge passes over up to as many empty levels that are spread over fewer than ten atoms.", "run_times": ["r²SCAN and HSE06 on the channel's crystal in our DFT code (4 atoms): 11 s on 16 vCPUs (Intel Xeon).", "melt, quench and vibrations of the glass with PET-MAD, 6 runs (124 atoms): 2,934 to 4,886 s each on 4 vCPUs (AMD EPYC).", "r²SCAN relaxation of the glass in our DFT code, 6 runs (124 atoms): 130 to 419 s each on 16 vCPUs (Intel Xeon).", "levels of the glass in our DFT code, once with HSE06 and twice with dielectric-dependent PBE0, 6 runs (124 atoms): 230 to 488 s each on 16 vCPUs (Intel Xeon).", "melt and quench of the insulator on the channel with PET-MAD, 10 runs (312 atoms): 1,017 to 2,799 s each on 16 vCPUs (AMD EPYC, Intel Xeon).", "r²SCAN relaxation of the stack in our DFT code, 10 runs (402 atoms): 338 to 903 s each on 16 vCPUs (Intel Xeon)."]}